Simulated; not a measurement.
{"material": "amorphous SiO₂/largely crystalline HfO₂ with an oxide layer of 50% Gd and 50% La", "family": "dipole layers between amorphous silica and largely crystalline hafnia", "design": {"dopant": "La", "codopant": "Gd", "share": 50}, "added_cations_1e14_per_cm2": {"Gd": 3.63, "La": 3.63}, "method": "Learned potentials made this structure. NEP89 quenched the two films, and PET-MAD relaxed them, and then, with every mass set to 25 u, melted the middle of the stack at 5000 K, held it at 3200 K for 4.5 ps, cooled it to 1400 K in 9 ps and then to 100 K, and relaxed it. r²SCAN in VASP at 420 eV (PAW, Γ point, dipole correction) then relaxed it for up to 12 steps, towards 0.12 eV/Å. Atoms tagged 0 stayed where the potentials put them, and those tagged 2 moved as one body. A threshold shift is the vacuum step of a blank, which is the same stack with a layer of HfO₂, less this stack's. The learned potential is poor for open 4f shells, so it melted Y in place of Gd, and only the DFT relaxation tells the two apart. There Gd is trivalent, with its 4f electrons held in the core, so their levels are left out of the gap. Our DFT code has no PAW file of Eu, Gd or Yb with 4f in the core, so VASP calculated these cells. The undoped ones are our DFT code's.", "check_against_measurements": "This method missed its check: for six elements, differences between mean shifts were 0.32 V off, where 0.25 was allowed and predicting no change gives 0.44. That supports a large change's direction, and not its size. The other quantities are unchecked. Measured with Gd alone, in other stacks: about −0.35 V from a cap of unknown dose, though +0.11 V without the gate's silicon overlayer (Caraveo-Frescas et al., Applied Physics Letters, 2012).", "limits": "There is no silicon channel, gate metal or fixed charge, and the layer was put at the interface by hand. The potentials have no explicit long-range electrostatics. PET-MAD's energies favour large dipoles more than r²SCAN's do, so it probably exaggerates differences between layers. The slab's free faces can set its gap. The melt's height is fixed by an assumed volume for each oxide, which the added thickness mostly repeats.", "note": "This is one small glass. Its step scatters from glass to glass by 0.6 to 1.2 V, depending on the layer, so only the mean of many is a prediction. A state's shares are of its weight inside VASP's PAW spheres, and another division would give other shares.", "zero_of_the_shifts": "The blank only adds HfO₂ to HfO₂, which should shift nothing, yet its vacuum step lies 0.26 ± 0.05 V from that of the stack with no layer, for an unknown cause. So the zero of these shifts is unsure by about that much, and those from the blank were mostly more negative than the measured ones.", "threshold_shift_of_all_cells_V": {"mean": -0.617, "standard_error": 0.077, "cells": 128, "mean_from_the_stack_with_no_layer": -0.352}, "r2SCAN": {"vacuum_step_hafnia_less_silica_eV": -1.319, "slab_gap_eV": 3.757, "highest_filled_state_shares": {"O": 0.91, "Si": 0.0, "Hf": 0.01, "Gd": 0.02, "La": 0.05}, "lowest_empty_state_shares": {"O": 0.14, "Si": 0.0, "Hf": 0.86, "Gd": 0.0, "La": 0.0}, "threshold_shift_V": -0.266, "largest_force_left_eV_per_angstrom": 0.321, "dopants": {"Gd": {"effective_coordination_number": 5.26, "oxygen_bond_angstrom": 2.273, "share_of_its_oxygens_on_Si": 0.26, "share_of_its_oxygens_on_Hf": 0.78}, "La": {"effective_coordination_number": 5.01, "oxygen_bond_angstrom": 2.405, "share_of_its_oxygens_on_Si": 0.41, "share_of_its_oxygens_on_Hf": 0.59}}, "Si_O_Si_bridges": 42, "oxygens_on_one_Si": 12, "O_O_bonds": 0}, "structure_from_the_learned_potentials": {"cell_angstrom": [10.5, 10.5, 29.0], "elements": "O O Si O O O O Si O O O Si O O O Si O Si Si O O O O O O O Si O Si Si O O O Si O O Si O Si O Si O O O O Si O O Si O Si O O O O Si O O Si O O Si Si O O Si Si O Si Si O O O Hf O Hf O Hf Hf Hf Hf Hf O O O O O Hf O O O O O O O Hf O Hf O Hf O Hf O O Hf O Hf O Hf O O O Hf O O O O Hf O O O O O Hf O Hf Hf O O O Hf O Hf O O O O Hf O Hf O O O O Gd O O Gd Gd O O O La O La O O O Gd O La La O O", "tags": "01110110011110011111010011011001010100000110011000001100011110110000110111122212122222121112121122212221112212111122212212121121121111112222212111111111111111111111", "positions_angstrom": [[8.967, 6.445, 8.089], [10.38, 10.213, 13.482], [3.789, 2.273, 15.101], [4.972, 6.741, 9.682], [9.405, 0.626, 7.975], [5.66, 5.964, 14.603], [9.409, 5.079, 10.289], [9.169, 3.607, 6.22], [5.308, 5.463, 5.261], [0.549, 9.66, 16.021], [8.344, 7.127, 12.763], [7.343, 6.788, 11.581], [3.344, 7.762, 11.467], [7.286, 8.563, 7.853], [1.901, 3.538, 7.502], [0.624, 0.233, 12.115], [7.97, 0.275, 10.238], [2.016, 4.319, 8.884], [9.359, 10.427, 9.463], [2.67, 9.526, 9.549], [4.008, 9.13, 7.342], [3.6, 4.703, 9.042], [6.119, 5.39, 7.694], [0.86, 5.498, 8.762], [7.925, 1.434, 12.814], [8.239, 2.814, 10.584], [3.455, 10.267, 8.337], [7.128, 5.118, 11.525], [3.098, 9.298, 11.086], [6.698, 5.622, 6.142], [3.082, 10.198, 5.18], [10.476, 0.182, 10.629], [2.336, 0.606, 7.513], [7.547, 1.492, 11.273], [7.866, 4.524, 5.795], [1.001, 1.801, 12.296], [9.377, 0.523, 6.348], [7.292, 7.122, 5.786], [1.704, 3.716, 5.899], [3.676, 7.601, 5.046], [1.979, 0.696, 5.918], [1.935, 9.757, 12.122], [5.886, 7.402, 12.013], [3.804, 6.419, 7.226], [4.608, 0.813, 8.86], [1.959, 2.963, 11.559], [5.955, 1.812, 11.017], [8.884, 2.026, 5.896], [8.414, 7.812, 8.763], [9.402, 3.874, 7.805], [4.685, 5.792, 8.417], [0.396, 0.261, 5.771], [1.493, 3.313, 10.031], [3.516, 3.8, 14.58], [2.661, 4.949, 5.336], [9.754, 5.168, 8.71], [0.123, 4.007, 5.538], [9.242, 4.153, 12.726], [9.82, 9.541, 14.947], [4.286, 5.297, 11.905], [7.729, 7.378, 10.149], [7.172, 8.71, 6.219], [8.505, 4.204, 11.319], [3.408, 2.186, 11.194], [8.358, 9.813, 5.85], [4.127, 9.036, 5.725], [3.829, 6.07, 5.643], [2.122, 2.226, 5.342], [4.57, 6.707, 11.277], [4.558, 1.2, 10.547], [5.762, 9.239, 5.553], [9.58, 8.852, 9.114], [5.369, 2.092, 14.617], [0.439, 3.361, 18.067], [0.299, 4.636, 20.158], [3.915, 9.4, 22.419], [0.413, 5.519, 23.899], [2.162, 1.564, 23.522], [3.764, 8.396, 18.415], [7.41, 4.156, 22.429], [5.674, 5.348, 19.821], [2.163, 6.816, 23.527], [9.153, 5.566, 21.948], [7.415, 7.964, 23.954], [9.15, 0.316, 21.936], [0.412, 7.962, 23.95], [3.929, 9.608, 20.261], [0.412, 4.153, 22.424], [7.481, 9.537, 20.264], [5.733, 9.584, 15.007], [7.285, 1.556, 19.89], [5.665, 8.286, 22.138], [9.103, 9.75, 18.187], [2.162, 5.565, 21.944], [1.899, 7.808, 19.178], [0.532, 8.823, 18.029], [7.41, 2.711, 23.952], [7.412, 9.402, 22.419], [9.159, 3.04, 22.136], [9.027, 5.62, 19.799], [9.162, 8.286, 22.135], [0.411, 9.401, 22.421], [7.407, 0.269, 23.894], [1.819, 2.239, 19.101], [9.54, 6.374, 16.395], [2.335, 9.992, 18.05], [9.158, 1.566, 23.522], [5.661, 3.04, 22.138], [2.346, 0.46, 19.816], [5.664, 5.568, 21.946], [9.237, 4.776, 17.886], [3.554, 7.831, 16.543], [6.665, 0.806, 15.56], [6.321, 0.984, 17.547], [3.914, 0.266, 23.892], [2.164, 3.037, 22.133], [0.413, 2.709, 23.945], [9.032, 0.481, 19.821], [5.66, 0.317, 21.934], [3.913, 7.961, 23.95], [7.494, 4.309, 20.249], [2.163, 8.286, 22.135], [5.556, 4.06, 18.274], [5.664, 6.815, 23.532], [4.299, 6.664, 19.229], [7.625, 8.292, 18.457], [5.66, 1.562, 23.522], [9.54, 2.098, 18.782], [3.751, 2.301, 16.725], [0.404, 0.269, 23.892], [5.789, 0.281, 19.585], [0.489, 2.785, 16.285], [3.707, 3.121, 18.47], [0.451, 10.044, 20.106], [7.176, 6.731, 19.62], [2.252, 4.556, 17.948], [7.409, 5.519, 23.91], [9.161, 6.817, 23.531], [3.909, 2.709, 23.952], [3.913, 4.153, 22.426], [2.16, 0.314, 21.939], [4.198, 1.527, 19.604], [3.912, 5.519, 23.901], [3.895, 4.309, 20.318], [6.851, 7.733, 14.591], [9.394, 7.967, 14.912], [1.703, 4.261, 12.445], [7.491, 2.881, 18.034], [5.378, 4.283, 13.431], [7.66, 7.278, 16.715], [8.526, 10.452, 15.267], [0.744, 7.109, 16.913], [2.677, 5.778, 15.664], [5.723, 9.072, 18.367], [0.283, 6.099, 12.938], [4.386, 10.25, 11.304], [1.966, 7.21, 14.152], [10.256, 5.204, 15.026], [2.218, 5.812, 19.774], [7.829, 2.566, 15.886], [2.866, 9.348, 14.884], [9.632, 2.542, 14.447], [9.559, 7.351, 18.874], [2.901, 1.062, 14.56]]}, "structure_after_r2SCAN": {"cell_angstrom": [10.5, 10.5, 29.0], "elements": "O O Si O O O O Si O O O Si O O O Si O Si Si O O O O O O O Si O Si Si O O O Si O O Si O Si O Si O O O O Si O O Si O Si O O O O Si O O Si O O Si Si O O Si Si O Si Si O O O Hf O Hf O Hf Hf Hf Hf Hf O O O O O Hf O O O O O O O Hf O Hf O Hf O Hf O O Hf O Hf O Hf O O O Hf O O O O Hf O O O O O Hf O Hf Hf O O O Hf O Hf O O O O Hf O Hf O O O O Gd O O Gd Gd O O O La O La O O O Gd O La La O O", "tags": "01110110011110011111010011011001010100000110011000001100011110110000110111122212122222121112121122212221112212111122212212121121121111112222212111111111111111111111", "positions_angstrom": [[8.967, 6.445, 8.089], [10.505, 10.25, 13.395], [4.322, 2.149, 14.803], [5.077, 6.727, 9.643], [9.405, 0.626, 7.975], [5.86, 5.804, 14.465], [9.453, 5.007, 10.27], [9.169, 3.607, 6.22], [5.308, 5.463, 5.261], [1.029, 9.653, 15.783], [8.249, 7.414, 12.925], [7.375, 6.97, 11.686], [3.294, 7.606, 11.23], [7.286, 8.563, 7.853], [1.901, 3.538, 7.502], [0.752, 0.148, 12.02], [8.081, 0.296, 10.236], [2.023, 4.33, 8.872], [9.431, 10.399, 9.433], [2.647, 9.511, 9.507], [4.008, 9.13, 7.342], [3.594, 4.729, 9.051], [6.119, 5.39, 7.694], [0.86, 5.498, 8.762], [7.888, 0.923, 12.914], [8.306, 2.812, 11.107], [3.455, 10.267, 8.337], [7.306, 5.272, 11.62], [3.133, 9.182, 10.996], [6.698, 5.622, 6.142], [3.082, 10.198, 5.18], [10.584, 0.139, 10.554], [2.336, 0.606, 7.513], [7.615, 1.343, 11.405], [7.866, 4.524, 5.795], [1.217, 1.691, 12.165], [9.377, 0.523, 6.348], [7.292, 7.122, 5.786], [1.704, 3.716, 5.899], [3.676, 7.601, 5.046], [1.979, 0.696, 5.918], [1.978, 9.582, 12.05], [5.833, 7.451, 11.968], [3.804, 6.419, 7.226], [4.608, 0.813, 8.86], [2.144, 2.897, 11.48], [6.052, 1.683, 11.039], [8.884, 2.026, 5.896], [8.414, 7.812, 8.763], [9.402, 3.874, 7.805], [4.685, 5.792, 8.417], [0.396, 0.261, 5.771], [1.563, 3.302, 10.019], [3.94, 3.653, 14.323], [2.661, 4.949, 5.336], [9.754, 5.168, 8.71], [0.123, 4.007, 5.538], [9.496, 4.46, 12.858], [10.268, 9.34, 14.774], [4.38, 5.22, 11.825], [7.82, 7.456, 10.217], [7.172, 8.71, 6.219], [8.675, 4.331, 11.509], [3.566, 2.163, 11.107], [8.358, 9.813, 5.85], [4.127, 9.036, 5.725], [3.829, 6.07, 5.643], [2.122, 2.226, 5.342], [4.623, 6.646, 11.218], [4.654, 1.104, 10.532], [5.762, 9.239, 5.553], [9.624, 8.834, 9.043], [5.919, 2.116, 14.348], [1.339, 3.211, 17.799], [1.186, 4.474, 19.773], [4.832, 9.237, 22.001], [1.33, 5.356, 23.481], [3.079, 1.4, 23.104], [4.679, 8.272, 18.041], [8.328, 3.993, 22.011], [6.57, 5.186, 19.408], [3.08, 6.653, 23.109], [10.07, 5.403, 21.529], [8.332, 7.801, 23.535], [10.068, 0.152, 21.518], [1.33, 7.799, 23.531], [4.851, 9.471, 19.828], [1.33, 3.99, 22.006], [8.344, 9.394, 19.884], [5.983, 9.701, 14.762], [8.184, 1.398, 19.478], [6.583, 8.123, 21.72], [9.942, 9.585, 17.89], [3.079, 5.402, 21.525], [2.832, 7.738, 18.815], [1.381, 8.748, 17.714], [8.327, 2.548, 23.533], [8.329, 9.239, 22.001], [10.076, 2.877, 21.717], [9.891, 5.443, 19.405], [10.079, 8.123, 21.717], [1.329, 9.238, 22.002], [8.324, 0.106, 23.475], [2.715, 2.092, 18.8], [10.429, 6.33, 16.162], [3.205, 9.857, 17.592], [10.076, 1.402, 23.103], [6.578, 2.876, 21.719], [3.256, 0.304, 19.411], [6.581, 5.405, 21.527], [10.139, 4.613, 17.522], [4.635, 7.739, 16.161], [7.313, 0.723, 14.99], [6.999, 0.952, 17.178], [4.831, 0.103, 23.474], [3.081, 2.873, 21.714], [1.33, 2.546, 23.526], [9.911, 0.342, 19.451], [6.577, 0.153, 21.515], [4.83, 7.798, 23.531], [8.382, 4.145, 19.846], [3.08, 8.123, 21.717], [6.421, 3.916, 17.862], [6.581, 6.652, 23.114], [5.238, 6.522, 18.779], [8.494, 8.142, 18.146], [6.578, 1.399, 23.104], [10.446, 1.929, 18.424], [4.369, 2.046, 16.414], [1.322, 0.105, 23.474], [6.673, 0.187, 19.089], [1.407, 2.66, 16.019], [4.606, 2.956, 18.079], [1.355, 9.888, 19.703], [8.086, 6.572, 19.3], [3.156, 4.389, 17.59], [8.327, 5.356, 23.491], [10.079, 6.653, 23.113], [4.827, 2.545, 23.533], [4.83, 3.99, 22.008], [3.077, 0.15, 21.521], [5.062, 1.386, 19.255], [4.83, 5.355, 23.483], [4.819, 4.166, 19.92], [6.986, 7.723, 14.806], [10.37, 7.715, 14.558], [1.863, 4.1, 12.475], [8.361, 2.695, 17.586], [5.784, 4.161, 13.154], [8.489, 7.049, 16.446], [8.735, 9.679, 15.191], [1.678, 7.11, 16.58], [3.55, 5.72, 15.355], [6.642, 8.931, 17.917], [0.958, 6.3, 12.832], [4.424, 10.129, 11.243], [2.735, 7.226, 13.883], [11.217, 5.157, 14.849], [3.125, 5.706, 19.368], [8.746, 2.203, 15.468], [3.506, 9.37, 14.763], [10.643, 2.814, 14.222], [10.435, 7.153, 18.417], [3.437, 1.005, 14.123]]}, "run_times": ["melt and quench of 2 cells with the learned potential PET-MAD, 64 runs (164 atoms): 2,233 to 5,214 s each on 4 vCPUs (AMD EPYC, Intel Xeon).", "r²SCAN relaxation in VASP, 128 runs (164 atoms): 1,324 to 6,794 s each on 16 vCPUs (AMD EPYC, Intel Xeon).", "HSE06 single point in VASP, 4 runs (164 atoms): 1,535 to 2,508 s each on 16 vCPUs (AMD EPYC)."]}